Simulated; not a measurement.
{"formula": "PdPt2Au8", "space_group": "C2/m", "property": "Mössbauer parameters", "of": {"nucleus": "197Au"}, "method": {"name": "r²SCAN", "program": "dft", "known_error": "Those of linear gold(I) were 11 to 38% too small, and those of square-planar gold(III) up to 1.9 mm/s off, most of all where the measured one is near zero."}, "notes": ["Spin–orbit coupling is left out, which can move the gradients at and beside Pt and Au. In our tests it moved some heavy elements' by next to nothing, and Bi's in Bi₂Se₃ by over half."], "caution": "Some of these results are doubtful; see the notes after them.", "values": {"sites": {"Au1": {"isomer_shift_mm_per_s": null, "quadrupole_splitting_mm_per_s": -0.23, "Vzz_1e21_V_per_m2": -2.17, "asymmetry": 0.29, "Vzz_axis": "at 33° to its shortest bond (to Pt)"}, "Au2": {"isomer_shift_mm_per_s": null, "quadrupole_splitting_mm_per_s": -0.27, "Vzz_1e21_V_per_m2": -2.46, "asymmetry": 0.42, "Vzz_axis": "at 21° to its shortest bond (to Au)"}, "Au3": {"isomer_shift_mm_per_s": null, "quadrupole_splitting_mm_per_s": 0.46, "Vzz_1e21_V_per_m2": 4.02, "asymmetry": 0.69, "Vzz_axis": "at 58° to its shortest bond (to Pt)"}, "Au4": {"isomer_shift_mm_per_s": null, "quadrupole_splitting_mm_per_s": -0.28, "Vzz_1e21_V_per_m2": -2.58, "asymmetry": 0.29, "Vzz_axis": "at 53° to its shortest bond (to Pd)"}}}, "structure": {"cell": {"a": 14.678, "b": 4.084, "c": 6.377, "beta": 104.66}, "sites": [["Pd", "2a", 0, 0, 0], ["Pt", "4i", 0.2722, 0, 0.3675], ["Au", "4i", 0.0919, 0, 0.4556], ["Au", "4i", 0.1823, 0, 0.9106], ["Au", "4i", 0.3635, 0, 0.815], ["Au", "4i", 0.4536, 0, 0.2688]], "relaxed_in": "r²SCAN", "starting_structure": "a calculated one from the Alexandria database"}, "ground_state": {"method": "r²SCAN", "program": "dft", "energy_above_hull_meV_per_atom": 18, "magnetic_order": "none"}, "notes_on_the_results": {"notes": ["The parameters are for atoms at rest. Velocities are for the γ ray of 77.3 keV. The splitting has the sign of eQVzz, for the ground level's tabulated quadrupole moment Q of +547 mb (Stone, IAEA, INDC(NDS)-0833, 2021). A site's number counts its element's sites in the structure's order.", "At Au1 the isomer shift comes out as −0.70 mm/s.", "At Au1, a coarser mesh of k-points changes the quadrupole splitting by 0.03 mm/s.", "At Au2 the isomer shift comes out as −0.65 mm/s.", "At Au2, a coarser mesh of k-points changes the quadrupole splitting by 0.03 mm/s.", "At Au3 the isomer shift comes out as −0.58 mm/s.", "At Au3, a coarser mesh of k-points changes the quadrupole splitting by 0.03 mm/s.", "At Au4 the isomer shift comes out as −0.58 mm/s.", "At Au4, a coarser mesh of k-points changes the quadrupole splitting by 0.03 mm/s.", "By Löwdin's projections in the DFT code, Au2's d orbitals hold 9.74 electrons, and dxy + dx²−y² − (dxz + dyz)/2 − dz² is +0.01, with z along the axis of Vzz; Au3's d orbitals hold 9.74 electrons, and dxy + dx²−y² − (dxz + dyz)/2 − dz² is 0.00, with z along the axis of Vzz; Au4's d orbitals hold 9.76 electrons, and dxy + dx²−y² − (dxz + dyz)/2 − dz² is 0.00, with z along the axis of Vzz. These counts move charge from anions to cations, so they compare only between sites with like neighbours, and to about 0.03 electron. A positive imbalance makes Vzz more positive, but uneven p orbitals, which aren't counted, often outweigh it.", "The isomer shift is against a source in Pt, from the density at the nucleus by a straight line that is fitted to the measured shifts of 12 sites. It misses those by nearly a fifth of their range, so the shift isn't given as a value."]}, "run_times": {"this_property": ["r²SCAN single point with electric field gradients (11 atoms, 1,080 k-points): 40 s on 16 vCPUs (Intel Xeon).", "r²SCAN single point with electric field gradients on a coarser k-mesh as a check (11 atoms, 540 k-points): 2.0 min on 4 vCPUs (Intel Xeon).", "r²SCAN single point (11 atoms, 540 k-points): 28 s on 16 vCPUs (AMD EPYC).", "Together these used 26 vCPU-minutes."]}}